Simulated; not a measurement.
{"formula": "CrAs", "space_group": "P6_3/mmc", "property": "the elastic constants, and the bulk, shear and Young's moduli, in HSE06", "method": {"name": "small strains in HSE06, starting from the crystal as relaxed in HSE06", "program": "dft", "run_in": "HSE06", "in_general": "The crystal is relaxed in HSE06, with D3 dispersion if its ground state is in HSE06+D3 or has layers, chains or molecules, and strained slightly along each independent direction, in its magnetic order. Each cell's atoms are relaxed on a coarse k-mesh, and r²SCAN's change of stress on a fine one corrects for that, except in magnetic, correlated or nearly gapless insulators. The moduli are Hill's means at 0 K. The DFT code relaxes the crystal and each strained cell's atoms, and gives the stresses. Our own scripts combine them and fit the constants.", "caveats": ["Those differ slightly, which adds to the error of any difference between the runs, and can by itself fail a check."]}, "caution": "Some of these results are doubtful; see the notes after them.", "values": {"bulk_modulus_in_HSE06_in_GPa": 101, "shear_modulus_in_HSE06_in_GPa": 65, "Young's_modulus_in_HSE06_in_GPa": 161}, "structure": {"cell": {"a": 3.769, "c": 5.528}, "sites": [["Cr", "2a", 0, 0, 0], ["As", "2c", "1/3", "2/3", 0.25]], "relaxed_in": "HSE06", "starting_structure": "a measured one from the Crystallography Open Database"}, "notes_on_the_results": {"notes": ["The DFT code strained the relaxed crystal in HSE06. Its largest moment is 3.09 μB. Its stresses are corrected for a coarse k-mesh by runs of r²SCAN. r²SCAN has next to no gap there, so a second coarse mesh checks that correction. HSE06 is poor for d metals. In a magnetic alloy or element, HSE06 has several states of the d orbitals, and one of lower symmetry may lie below this one. In our tests in HSE06 one did in four of eight such metals, by 0.04 to 0.21 eV per atom.", "Elastic constants in GPa (atoms relaxed under strains of about 2%, x along a and y in the plane of a and b, averaged over magnetic domains): C₁₁ = 178, C₁₂ = 71.2, C₁₃ = 68.2, C₃₃ = 144, C₄₄ = 96.7.", "A polycrystal, by Hill's mean: bulk modulus 101 GPa, shear modulus 65.2 GPa, Young's modulus 161 GPa, Poisson's ratio 0.23.", "With 108 k-points on the coarse mesh in place of 72, the bulk and shear moduli are 101 and 66.0 GPa, and single strains' stiffnesses move by up to 3%.", "Held at HSE06's lattice and not its own, and with its atoms relaxed, r²SCAN gives a bulk modulus of 95.6 GPa and a shear modulus of 64.5 GPa."], "on_the_method": {"caveats": ["The DFT code strained the relaxed crystal in HSE06. Its largest moment is 3.09 μB. Its stresses are corrected for a coarse k-mesh by runs of r²SCAN.", "With 108 k-points on the coarse mesh in place of 72, the bulk and shear moduli are 101 and 66.0 GPa, and single strains' stiffnesses move by up to 3%.", "r²SCAN has next to no gap there, so a second coarse mesh checks that correction. HSE06 is poor for d metals. In a magnetic alloy or element, HSE06 has several states of the d orbitals, and one of lower symmetry may lie below this one. In our tests in HSE06 one did in four of eight such metals, by 0.04 to 0.21 eV per atom."]}}, "run_times": {"this_calculation": ["r²SCAN relaxation in a fixed cell for the elastic constants, 7 runs (8 atoms, 2,376 k-points, spin-polarised): from 2.1 min (2 steps) to 28 min (7 steps) on 16 vCPUs, summing to 75 min.", "HSE06 relaxation in a fixed cell for the elastic constants, 7 runs (8 atoms, 72 k-points, spin-polarised): from 4.2 min to 13 min (both of those: 4 steps) on 16 vCPUs, summing to 62 min.", "r²SCAN single point for the elastic constants, 13 runs (8 atoms, spin-polarised): from 11 s (72 k-points) to 16 s (108 k-points) on 4 vCPUs (AMD EPYC), summing to 3.1 min.", "r²SCAN single point for the elastic constants, 7 runs (8 atoms, 2,376 k-points, spin-polarised): 2.2 to 5.6 min each on 16 vCPUs, summing to 25 min.", "HSE06 single point for the elastic constants, 4 runs (8 atoms, 108 k-points, spin-polarised): 3.0 to 6.9 min each on 16 vCPUs, summing to 16 min.", "HSE06 single point for the elastic constants, 2 runs (8 atoms, 108 k-points, spin-polarised): 71 s to 1.7 min each on 16 vCPUs (Intel Xeon).", "Together these used 48 vCPU-hours."]}}